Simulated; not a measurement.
{"formula": "Co3O5F", "space_group": "P2/m", "property": "Bader charges", "method": {"name": "r²SCAN+U (U = 2.3 eV on Co), with Bader's analysis of the density", "program": "our DFT code", "known_error": "In our tests on over 100 crystals, our DFT code's and VASP's mean charges of an element differed by 0.01 e in the median, and by about 0.3 e at most, in perchlorates, where our DFT code's match a calculation with all the electrons."}, "notes": ["Sites are numbered by element in the order of the structure's list, and are given only where an element's atoms differ by 0.05 e or more.", "A Bader charge is not an oxidation state: in a salt it's usually smaller, and in an alloy it also counts how the atoms share the space.", "Our own script averages the atoms' charges, and gives any maximum of the density on a bond between two like atoms of a non-metal or metalloid to those atoms.", "Electrons between the atoms, as in an electride, count as an atom's unless the density has a maximum there.", "The remaining notes are on the crystal's structure and ground state.", "r²SCAN+U can choose the wrong magnetic order, or give one to a crystal that really has none."], "caution": "The crystal's structure or ground state is in some doubt; see the notes after the results.", "values": {"mean_charges_e": {"Co": 1.67, "O": -0.87, "F": -0.67}, "charges_of_unlike_sites_e": {"Co1": 1.68, "Co2": 1.71, "Co3": 1.66, "Co4": 1.65}, "mean_basin_volumes_Å3": {"Co": 6.8, "O": 9.8, "F": 9.6}}, "structure": {"cell": {"a": 4.396, "b": 2.843, "c": 12.607, "beta": 91.27}, "sites": [["Co", "1a", 0, 0, 0], ["Co", "1h", 0.5, 0.5, 0.5], ["Co", "2m", 0.0197, 0, 0.6608], ["Co", "2n", 0.4824, 0.5, 0.8394], ["O", "2m", 0.3262, 0, 0.4264], ["O", "2m", 0.3317, 0, 0.7601], ["O", "2m", 0.3373, 0, 0.0887], ["O", "2n", 0.1582, 0.5, 0.9257], ["O", "2n", 0.1796, 0.5, 0.5894], ["F", "2n", 0.1683, 0.5, 0.2596]], "relaxed_in": "r²SCAN+U (U = 2.3 eV on Co)", "starting_structure": "a calculated one from the Materials Project"}, "ground_state": {"method": "r²SCAN+U", "program": "our DFT code", "energy_above_hull_meV_per_atom": 171, "magnetic_order": "ferromagnetic"}, "notes_on_the_results": {"notes": ["The remaining notes are on the crystal's structure and ground state.", "The crystal comes out as a metal with its U, which suits insulators: a U favours moments, and an order of charges or orbitals that would open a gap can be missed."]}, "run_times": {"this_property": ["Our DFT code, r²SCAN+U single point with Bader charges (18 atoms, 546 k-points, spin-polarised): 1.7 min on 16 vCPUs (AMD EPYC)."]}}